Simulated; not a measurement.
{"formula": "TlSrVO4", "space_group": "P2_12_12_1", "property": "lattice thermal conductivity", "of": {"temperature_K": 300}, "method": {"name": "the phonons' Boltzmann equation with three-phonon, four-phonon and isotope scattering, and wave-like tunnelling between branches, on forces from r²SCAN", "program": "The DFT code, phono3py 4.13 and FourPhonon 1.3, with our own scripts for the force constants", "known_error": "In our test of r²SCAN near 300 K on 7 crystals with such strongly damped phonons, it was typically a factor of 1.4 from the measured value, and mostly too low."}, "notes": ["The conductivity is a mean over directions, for the perfect lattice as it is at 0 K, whether or not that survives to this temperature.", "The force constants were fitted to the forces in 70 randomly displaced supercells, with Born charges found by perturbation theory with r²SCAN.", "The strongest bonds set the cubic forces' share, which says little of a loosely held atom.", "The carriers' medians are weighted by the heat that each mode carries, and that of the free path needn't be the product of the other two. These medians follow whichever modes still carry the heat, so more scattering can raise them.", "Branches are counted from the lowest at each wavevector.", "The phonons' mesh has 175 wavevectors, and a listed mode's share of the heat is that of all its equivalent wavevectors together. The modes nearest Γ also stand for the longer waves that the mesh misses, so their shares, and those of the lowest frequencies, depend on the mesh.", "Tunnelling between branches is in the conductivity, and is left out of the shares of the heat and of the medians.", "Wavevectors q are in the reciprocal axes of the conventional cell.", "The vibrations are calculated without spin–orbit coupling, which can shift them with such heavy atoms.", "The remaining notes are on the crystal's structure and ground state.", "In our tests on thirteen oxides of pentavalent V, the gap in r²SCAN was from 13% narrower than the measured one to 30% wider, and more often wider."], "caution": "Some of these results are doubtful; see the notes after them.", "structure": {"cell": {"a": 5.863, "b": 7.572, "c": 10.01}, "sites": [["Tl", "4a", 0.0211, 0.0857, 0.422], ["Sr", "4a", 0.0234, 0.2508, 0.7949], ["V", "4a", 0.0155, 0.5319, 0.418], ["O", "4a", -0.001, 0.4486, 0.5776], ["O", "4a", 0.069, 0.7517, 0.4357], ["O", "4a", 0.238, 0.9923, 0.1643], ["O", "4a", 0.2459, 0.4504, 0.3329]], "relaxed_in": "r²SCAN", "starting_structure": "a measured one from the Crystallography Open Database"}, "values": {"conductivity_W_per_m_K": 0.89, "conductivity_by_axis_W_per_m_K": {"a": 0.91, "b": 0.94, "c": 0.82}, "isotopically_pure_conductivity_W_per_m_K": 0.89, "conductivity_in_100_nm_grains_W_per_m_K": 0.8, "conductivity_by_axis_within_one_100_nm_grain_W_per_m_K": {"a": 0.83, "b": 0.85, "c": 0.73}, "frequency_below_which_heat_is_carried_in_100_nm_grains_cm-1": {"50%": 37, "90%": 335}, "percent_of_heat_by_the_lowest_three_branches_in_100_nm_grains": 56, "lattice_thermal_diffusivity_mm2_per_s": 0.42, "isochoric_heat_capacity_MJ_per_m3_K": 2.1, "heat_carriers": {"median_free_path_nm": 9.4, "median_speed_km_per_s": 1.7, "median_lifetime_ps": 6.3, "percent_of_heat_capacity_that_carries_half_the_heat": 0.59}, "frequency_below_which_heat_is_carried_cm-1": {"50%": 35, "90%": 218}, "percent_of_heat_by_frequency_cm-1": {"0 to 50": 65, "50 to 100": 12, "100 to 150": 7, "150 to 200": 4, "200 to 250": 2, "250 to 300": 0, "300 to 350": 2, "350 to 400": 6, "over 400": 2}, "percent_of_heat_by_branch": {"1": 21, "2": 25, "3": 16, "4": 1, "5": 1, "6": 0, "7 to 84": 36}, "modes_that_carry_the_most_heat": [{"branch": 3, "at": "q = (0, 0, 1/5)", "equivalent_wavevectors": 2, "frequency_cm-1": 27, "speed_km_per_s": 3.7, "lifetime_ps": 15, "percent_of_heat": 5.4}, {"branch": 3, "at": "q = (1/7, 0, 0)", "equivalent_wavevectors": 2, "frequency_cm-1": 31, "speed_km_per_s": 3.2, "lifetime_ps": 11, "percent_of_heat": 3.9}, {"branch": 3, "at": "q = (0, 1/5, 0)", "equivalent_wavevectors": 2, "frequency_cm-1": 36, "speed_km_per_s": 3.3, "lifetime_ps": 9.0, "percent_of_heat": 3.8}, {"branch": 2, "at": "q = (0, 1/5, 1/5)", "equivalent_wavevectors": 4, "frequency_cm-1": 25, "speed_km_per_s": 2.0, "lifetime_ps": 13, "percent_of_heat": 3.3}, {"branch": 2, "at": "q = (1/7, 0, 0)", "equivalent_wavevectors": 2, "frequency_cm-1": 18, "speed_km_per_s": 2.1, "lifetime_ps": 19, "percent_of_heat": 2.9}, {"branch": 2, "at": "q = (0, 1/5, 0)", "equivalent_wavevectors": 2, "frequency_cm-1": 20, "speed_km_per_s": 2.0, "lifetime_ps": 18, "percent_of_heat": 2.9}, {"branch": 1, "at": "q = (0, 1/5, 0)", "equivalent_wavevectors": 2, "frequency_cm-1": 18, "speed_km_per_s": 2.0, "lifetime_ps": 19, "percent_of_heat": 2.9}, {"branch": 2, "at": "q = (1/7, 1/5, 1/5)", "equivalent_wavevectors": 8, "frequency_cm-1": 31, "speed_km_per_s": 1.8, "lifetime_ps": 7.4, "percent_of_heat": 2.7}], "heat_capacity_weighted_anharmonic_linewidth_percent_of_frequency": 4.5, "cubic_forces_at_classical_thermal_displacements_percent_of_harmonic": 15, "four_phonon_percent_of_heat_carrying_phonons_scattering": 13, "tunnelling_percent_of_conductivity": 35}, "ground_state": {"method": "r²SCAN", "program": "dft", "energy_above_hull_meV_per_atom": 0, "magnetic_order": "none"}, "notes_on_the_results": {"notes": ["The conductivity would be 11% higher without four-phonon scattering, and unchanged in the relaxation-time approximation.", "Our own correction for the longest sound waves, which phono3py's mesh samples poorly, gives 12% of the conductivity.", "The grains' walls are taken to scatter every phonon. The conductivity in grains includes 0.32 W/(m K) of tunnelling, which was calculated again with the walls' scattering added to the modes' widths. The values by axis within one grain include tunnelling.", "Tunnelling isn't calculated again for the mean values without four-phonon scattering and with one isotope of each element, but is held at 0.32 W/(m K).", "By the fitted force constants, the lowest optical mode at Γ is 43 cm⁻¹, moving the atoms mostly along a, with 95% of its kinetic energy on Tl; and the lowest mode of the waves that double the cell, at q = (0, 0, 1/2), is 31 cm⁻¹, moving the atoms mostly along a, with 70% of its kinetic energy on Tl and 14% on Sr. Under 40 cm⁻¹ the fit can be off by tens of cm⁻¹, and can hide a weak instability. A mode can be low because its atoms are heavy, so these shares needn't show which atom is held most loosely.", "At 300 K its phonons are strongly damped. Heat then also shifts their frequencies, which is left out, and can change the value by a third or more.", "A separate calculation of its harmonic spectrum, by frozen waves, found no imaginary mode at its own wavevectors."]}, "run_times": {"this_property": ["Drawing of randomly displaced supercells: 2 s on 4 vCPUs (AMD EPYC).", "r²SCAN single point, 74 runs: from 10 s (112 atoms, 2 k-points) to 51 s (140 atoms, 4 k-points) on 16 vCPUs, summing to 28 min.", "r²SCAN DFPT permittivity and Born charges with their ground state (28 atoms, 24 k-points, further k-points of its own for the field's response): 64 s on 4 vCPUs (Intel Xeon 6975P-C).", "phono3py and FourPhonon, phonon Boltzmann transport with three-phonon scattering and randomly sampled four-phonon processes, after a fit of force constants to given forces (28 atoms, 175 three-phonon q-points): 12 min on 16 vCPUs (AMD EPYC).", "Together these used 11 vCPU-hours."]}}